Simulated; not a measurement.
{"formula": "Nb5Rh", "space_group": "Cmmm", "property": "Bader charges", "method": {"name": "r²SCAN, with Bader's analysis of the density", "program": "our DFT code", "known_error": "In our tests on over 100 crystals, our DFT code's and VASP's mean charges of an element differed by 0.01 e in the median, and by about 0.3 e at most, in perchlorates, where our DFT code's match a calculation with all the electrons."}, "notes": ["Sites are numbered by element in the order of the structure's list, and are given only where an element's atoms differ by 0.05 e or more.", "A Bader charge is not an oxidation state: in a salt it's usually smaller, and in an alloy it also counts how the atoms share the space.", "Our own script averages the atoms' charges, and gives any maximum of the density on a bond between two like atoms of a non-metal or metalloid to those atoms.", "Electrons between the atoms, as in an electride, count as an atom's unless the density has a maximum there."], "values": {"mean_charges_e": {"Nb": 0.3, "Rh": -1.5}, "charges_of_unlike_sites_e": {"Nb1": 0.1, "Nb2": 0.37, "Nb3": 0.33}, "mean_basin_volumes_Å3": {"Nb": 16.5, "Rh": 20.6}}, "structure": {"cell": {"a": 4.569, "b": 9.82, "c": 4.599}, "sites": [["Nb", "2a", 0, 0, 0], ["Nb", "4i", 0, 0.3344, 0], ["Nb", "4j", 0, 0.1641, 0.5], ["Rh", "2c", 0.5, 0, 0.5]], "relaxed_in": "r²SCAN", "starting_structure": "a calculated one from the Alexandria database"}, "ground_state": {"method": "r²SCAN", "program": "our DFT code", "energy_above_hull_meV_per_atom": 29, "magnetic_order": "none"}, "run_times": {"this_property": ["Our DFT code, r²SCAN single point with Bader charges (6 atoms, 900 k-points): 20 s on 4 vCPUs (Intel Xeon)."]}}